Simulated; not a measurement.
{"formula": "KPb2P5O15", "space_group": "Pc", "property": "Bader charges", "method": {"name": "r²SCAN, with Bader's analysis of the density", "program": "our DFT code", "known_error": "In our tests on over 100 crystals, our DFT code's and VASP's mean charges of an element differed by 0.01 e in the median, and by about 0.3 e at most, in perchlorates, where our DFT code's match a calculation with all the electrons."}, "notes": ["Sites are numbered by element in the order of the structure's list, and are given only where an element's atoms differ by 0.05 e or more.", "A Bader charge is not an oxidation state: in a salt it's usually smaller, and in an alloy it also counts how the atoms share the space.", "Our own script averages the atoms' charges, and gives any maximum of the density on a bond between two like atoms of a non-metal or metalloid to those atoms.", "The values leave out spin–orbit coupling.", "The remaining notes are on the crystal's structure and ground state.", "The gap in r²SCAN is typically 20 to 30% too narrow, by our tests.", "With spin–orbit coupling a gap in r²SCAN is usually too narrow, so it needn't be nearer the real one than the gap without."], "caution": "The crystal's structure or ground state is in some doubt; see the notes after the results.", "values": {"mean_charges_e": {"K": 0.9, "Pb": 1.59, "P": 3.86, "O": -1.56}, "charges_of_unlike_sites_e": {"O1": -1.54, "O2": -1.61, "O3": -1.53, "O4": -1.61, "O5": -1.53, "O6": -1.53, "O7": -1.54, "O8": -1.54, "O9": -1.62, "O10": -1.61, "O11": -1.53, "O12": -1.53, "O13": -1.63, "O14": -1.52, "O15": -1.54}, "mean_basin_volumes_Å3": {"K": 20.2, "Pb": 22.1, "P": 2.9, "O": 16.2}}, "structure": {"cell": {"a": 8.519, "b": 7.152, "c": 13.515, "beta": 128.43}, "sites": [["K", "2a", 0.0022, 0.1399, 0.0012], ["Pb", "2a", 0.1754, 0.329, 0.361], ["Pb", "2a", 0.5906, 0.3543, 0.281], ["P", "2a", 0.0934, 0.406, 0.5957], ["P", "2a", 0.3872, 0.1459, 0.9818], ["P", "2a", 0.4222, 0.1563, 0.7801], ["P", "2a", 0.7578, 0.3585, 0.6105], ["P", "2a", 0.8073, 0.0363, 0.189], ["O", "2a", 0.1965, 0.4365, 0.1887], ["O", "2a", 0.2428, 0.2344, 0.6396], ["O", "2a", 0.2693, 0.0217, 0.4654], ["O", "2a", 0.3279, 0.214, 0.8501], ["O", "2a", 0.3745, 0.31, 0.0454], ["O", "2a", 0.4227, 0.0506, 0.2692], ["O", "2a", 0.5637, 0.3464, 0.4803], ["O", "2a", 0.6045, 0.27, 0.8331], ["O", "2a", 0.6149, 0.0889, 0.0503], ["O", "2a", 0.7857, 0.1843, 0.695], ["O", "2a", 0.8016, 0.1138, 0.2895], ["O", "2a", 0.8111, 0.4721, 0.1893], ["O", "2a", 0.9301, 0.3077, 0.5997], ["O", "2a", 0.9828, 0.0863, 0.1949], ["O", "2a", 0.9981, 0.4475, 0.461]], "relaxed_in": "r²SCAN", "starting_structure": "a measured one from the Crystallography Open Database"}, "ground_state": {"method": "r²SCAN", "program": "our DFT code", "energy_above_hull_meV_per_atom": 10, "magnetic_order": "none"}, "notes_on_the_results": {"notes": ["The remaining notes are on the crystal's structure and ground state.", "The ground state's band edges weren't searched for again with spin–orbit coupling, so its gap with that may be too wide."]}, "run_times": {"this_property": ["Our DFT code, r²SCAN single point with Bader charges (46 atoms, 72 k-points): 51 s on 16 vCPUs (AMD EPYC)."]}}